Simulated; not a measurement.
{"series": "H on O in MgZnO₂", "what_changes": "the dopant's concentration, and with it the shape of its ordered array", "about": "These values are gathered from the members' own records, and the series may have further members that aren't given here. A pair of members is compared in the methods that have both. The methods disagree on it if two put it in opposite orders, each by more than any stated margin, and it's otherwise too close to tell if one is within that margin. Signs are counted likewise. A percentage is null where the mean size is within the margin. Agreement between methods doesn't show that they're right.", "quantities": [{"quantity": "free electrons for each dopant, with holes negative", "methods_and_checks": ["Plane-wave PAW calculations in VASP 6.6.1 (our patched build) of ordered supercells with the undoped lattice, on r²SCAN's structures (with rVV10 in a layered host), with no spin–orbit coupling. Our own script unfolds their bands onto the host's."], "members": [{"member": "1.56% of the O sites (6.6×10²⁰ cm⁻³)", "note": "It takes the site O 2a, beside 2 Mg and 2 Zn. Another site or form lies close, and the other methods might prefer it. In r²SCAN, TASK and LAK its effect on the Fermi level is uncertain.", "r²SCAN": 1.0, "TASK": 1.0, "LAK": 1.0}, {"member": "3.12% of the O sites (1.3×10²¹ cm⁻³)", "note": "It takes the site O 2a, beside 2 Mg and 2 Zn. Another site or form lies close, and the other methods might prefer it. In HSE06, r²SCAN, TASK and LAK its effect on the Fermi level is uncertain. In TASK it mixes so much with the band that its mass is rough.", "HSE06": 1.0, "r²SCAN": 1.0, "TASK": 1.0, "LAK": 1.0}, {"member": "6.25% of the O sites (2.6×10²¹ cm⁻³)", "note": "It takes the site O 2a, beside 2 Mg and 2 Zn. Another site or form lies close, and the other methods might prefer it. In LAK its effect on the Fermi level is uncertain.", "HSE06": 1.0, "r²SCAN": 1.0, "TASK": 1.0, "LAK": 1.0}], "agreement": {"margin": 0.15, "all methods": {"on_each_member's_sign": {"agree": 3, "disagree": 0}, "on_each_pair's_order": {"agree": 0, "disagree": 0, "too_close_to_tell": 3}}, "TASK against r²SCAN": {"on_each_member's_sign": {"agree": 3, "disagree": 0}, "on_each_pair's_order": {"agree": 0, "disagree": 0, "too_close_to_tell": 3}, "mean_difference": 0.0, "mean_absolute_difference_as_percent_of_the_mean_size": 0.0, "mean_absolute_difference_in_changes_between_members_as_percent_of_their_mean_size": null}, "LAK against r²SCAN": {"on_each_member's_sign": {"agree": 3, "disagree": 0}, "on_each_pair's_order": {"agree": 0, "disagree": 0, "too_close_to_tell": 3}, "mean_difference": 0.0, "mean_absolute_difference_as_percent_of_the_mean_size": 0.0, "mean_absolute_difference_in_changes_between_members_as_percent_of_their_mean_size": null}, "HSE06 against r²SCAN": {"on_each_member's_sign": {"agree": 2, "disagree": 0}, "on_each_pair's_order": {"agree": 0, "disagree": 0, "too_close_to_tell": 1}, "mean_difference": 0.0, "mean_absolute_difference_as_percent_of_the_mean_size": 0.0, "mean_absolute_difference_in_changes_between_members_as_percent_of_their_mean_size": null}}}, {"quantity": "the change in the gap between the host's band edges, at the undoped lattice, in eV", "methods_and_checks": ["Plane-wave PAW calculations in VASP 6.6.1 (our patched build) of ordered supercells with the undoped lattice, on r²SCAN's structures (with rVV10 in a layered host), with no spin–orbit coupling. Our own script unfolds their bands onto the host's. None of these functionals has the carriers' dynamical screening, which narrows a real doped crystal's gap, and only the hybrid has part of their exchange. The gap's narrowing by carriers missed our check: for Si in β-Ga₂O₃ and Zn in GaAs, HSE06 gave only about 12% of that inferred from measurements, and the meta-GGAs about 5%. For 11 isovalent dopants in tetrahedral hosts and In₂O₃, HSE06's change of gap, with the lattice free, always had the measured sign, and a median error of 0.02 eV, or 18% (15 to 34% in the meta-GGAs). It missed our check on the differences between one host's dopants. The array's shape matters. For 147 dopants in two shapes of cell, scaled to one concentration, r²SCAN's change of gap differed by a median of 0.012 eV (28% of it), and for one in ten by over 0.04 eV, or more than its own size. The edges are the host's own, at Γ and at Γ, and each is the mean of any states that the dopant splits, at one k-point of the cell. Its own states, a split-off one or another valley may lie further into the gap."], "members": [{"member": "1.56% of the O sites (6.6×10²⁰ cm⁻³)", "note": "It takes the site O 2a, beside 2 Mg and 2 Zn. Another site or form lies close, and the other methods might prefer it. In r²SCAN, TASK and LAK its effect on the Fermi level is uncertain.", "r²SCAN": 0.098, "TASK": 0.048, "LAK": 0.1}, {"member": "3.12% of the O sites (1.3×10²¹ cm⁻³)", "note": "It takes the site O 2a, beside 2 Mg and 2 Zn. Another site or form lies close, and the other methods might prefer it. In HSE06, r²SCAN, TASK and LAK its effect on the Fermi level is uncertain. In TASK it mixes so much with the band that its mass is rough.", "HSE06": 0.103, "r²SCAN": 0.228, "TASK": 0.14, "LAK": 0.232}, {"member": "6.25% of the O sites (2.6×10²¹ cm⁻³)", "note": "It takes the site O 2a, beside 2 Mg and 2 Zn. Another site or form lies close, and the other methods might prefer it. In LAK its effect on the Fermi level is uncertain.", "HSE06": 0.312, "r²SCAN": 0.523, "TASK": 0.382, "LAK": 0.525}], "agreement": {"margin": 0.01, "all methods": {"on_each_member's_sign": {"agree": 3, "disagree": 0}, "on_each_pair's_order": {"agree": 3, "disagree": 0}}, "TASK against r²SCAN": {"on_each_member's_sign": {"agree": 3, "disagree": 0}, "on_each_pair's_order": {"agree": 3, "disagree": 0}, "mean_difference": -0.093, "mean_absolute_difference_as_percent_of_the_mean_size": 32.9, "mean_absolute_difference_in_changes_between_members_as_percent_of_their_mean_size": 21.4}, "LAK against r²SCAN": {"on_each_member's_sign": {"agree": 3, "disagree": 0}, "on_each_pair's_order": {"agree": 3, "disagree": 0}, "mean_difference": 0.00267, "mean_absolute_difference_as_percent_of_the_mean_size": 0.9, "mean_absolute_difference_in_changes_between_members_as_percent_of_their_mean_size": 0.5}, "HSE06 against r²SCAN": {"on_each_member's_sign": {"agree": 2, "disagree": 0}, "on_each_pair's_order": {"agree": 1, "disagree": 0}, "mean_difference": -0.168, "mean_absolute_difference_as_percent_of_the_mean_size": 44.7, "mean_absolute_difference_in_changes_between_members_as_percent_of_their_mean_size": 29.2}}}, {"quantity": "the change in the gap once the lattice is free, in eV", "methods_and_checks": ["Plane-wave PAW calculations in VASP 6.6.1 (our patched build) of ordered supercells with the undoped lattice, on r²SCAN's structures (with rVV10 in a layered host), with no spin–orbit coupling. Our own script unfolds their bands onto the host's. None of these functionals has the carriers' dynamical screening, which narrows a real doped crystal's gap, and only the hybrid has part of their exchange. The gap's narrowing by carriers missed our check: for Si in β-Ga₂O₃ and Zn in GaAs, HSE06 gave only about 12% of that inferred from measurements, and the meta-GGAs about 5%. For 11 isovalent dopants in tetrahedral hosts and In₂O₃, HSE06's change of gap, with the lattice free, always had the measured sign, and a median error of 0.02 eV, or 18% (15 to 34% in the meta-GGAs). It missed our check on the differences between one host's dopants. The array's shape matters. For 147 dopants in two shapes of cell, scaled to one concentration, r²SCAN's change of gap differed by a median of 0.012 eV (28% of it), and for one in ten by over 0.04 eV, or more than its own size. The edges are the host's own, at Γ and at Γ, and each is the mean of any states that the dopant splits, at one k-point of the cell. Its own states, a split-off one or another valley may lie further into the gap. To that is added the undoped host's change of gap, in r²SCAN, under the strain that would free the doped cell."], "members": [{"member": "1.56% of the O sites (6.6×10²⁰ cm⁻³)", "note": "It takes the site O 2a, beside 2 Mg and 2 Zn. Another site or form lies close, and the other methods might prefer it. In r²SCAN, TASK and LAK its effect on the Fermi level is uncertain.", "r²SCAN": 0.085, "TASK": 0.035, "LAK": 0.087}, {"member": "3.12% of the O sites (1.3×10²¹ cm⁻³)", "note": "It takes the site O 2a, beside 2 Mg and 2 Zn. Another site or form lies close, and the other methods might prefer it. In HSE06, r²SCAN, TASK and LAK its effect on the Fermi level is uncertain. In TASK it mixes so much with the band that its mass is rough.", "HSE06": 0.08, "r²SCAN": 0.205, "TASK": 0.116, "LAK": 0.208}, {"member": "6.25% of the O sites (2.6×10²¹ cm⁻³)", "note": "It takes the site O 2a, beside 2 Mg and 2 Zn. Another site or form lies close, and the other methods might prefer it. In LAK its effect on the Fermi level is uncertain.", "HSE06": 0.274, "r²SCAN": 0.485, "TASK": 0.344, "LAK": 0.487}], "agreement": {"margin": 0.01, "all methods": {"on_each_member's_sign": {"agree": 3, "disagree": 0}, "on_each_pair's_order": {"agree": 3, "disagree": 0}}, "TASK against r²SCAN": {"on_each_member's_sign": {"agree": 3, "disagree": 0}, "on_each_pair's_order": {"agree": 3, "disagree": 0}, "mean_difference": -0.0933, "mean_absolute_difference_as_percent_of_the_mean_size": 36.1, "mean_absolute_difference_in_changes_between_members_as_percent_of_their_mean_size": 22.8}, "LAK against r²SCAN": {"on_each_member's_sign": {"agree": 3, "disagree": 0}, "on_each_pair's_order": {"agree": 3, "disagree": 0}, "mean_difference": 0.00233, "mean_absolute_difference_as_percent_of_the_mean_size": 0.9, "mean_absolute_difference_in_changes_between_members_as_percent_of_their_mean_size": 0.3}, "HSE06 against r²SCAN": {"on_each_member's_sign": {"agree": 2, "disagree": 0}, "on_each_pair's_order": {"agree": 1, "disagree": 0}, "mean_difference": -0.168, "mean_absolute_difference_as_percent_of_the_mean_size": 48.7, "mean_absolute_difference_in_changes_between_members_as_percent_of_their_mean_size": 30.7}}}, {"quantity": "the Fermi level's depth into the conduction band, in eV", "methods_and_checks": ["Plane-wave PAW calculations in VASP 6.6.1 (our patched build) of ordered supercells with the undoped lattice, on r²SCAN's structures (with rVV10 in a layered host), with no spin–orbit coupling. Our own script unfolds their bands onto the host's. The rise of the absorption edge, or of the Fermi level over the valence edge, missed our check: for 10 donors in oxides and GaN, HSE06's was always above the measured one, by a median of 0.24 eV, or 82%, and the meta-GGAs' by 0.23 to 0.29 eV. It had the right order in 39 of the 41 pairs of one lab's samples that differ by over 0.05 eV. Between two shapes of cell, for 120 donors and acceptors in r²SCAN, the dopant's effect on the Fermi level differed by a median of 0.006 eV (2% of its depth), and for one in ten by over 0.04 eV (9%). Its effect on the mass differed by under 4% of the mass for nine in ten."], "members": [{"member": "1.56% of the O sites (6.6×10²⁰ cm⁻³)", "note": "It takes the site O 2a, beside 2 Mg and 2 Zn. Another site or form lies close, and the other methods might prefer it. In r²SCAN, TASK and LAK its effect on the Fermi level is uncertain.", "r²SCAN": 0.631, "TASK": 0.548}, {"member": "3.12% of the O sites (1.3×10²¹ cm⁻³)", "note": "It takes the site O 2a, beside 2 Mg and 2 Zn. Another site or form lies close, and the other methods might prefer it. In HSE06, r²SCAN, TASK and LAK its effect on the Fermi level is uncertain. In TASK it mixes so much with the band that its mass is rough.", "HSE06": 0.822, "r²SCAN": 0.778, "TASK": 0.665}, {"member": "6.25% of the O sites (2.6×10²¹ cm⁻³)", "note": "It takes the site O 2a, beside 2 Mg and 2 Zn. Another site or form lies close, and the other methods might prefer it. In LAK its effect on the Fermi level is uncertain."}]}, {"quantity": "the electrons' optical mass, in free electron masses", "methods_and_checks": ["Plane-wave PAW calculations in VASP 6.6.1 (our patched build) of ordered supercells with the undoped lattice, on r²SCAN's structures (with rVV10 in a layered host), with no spin–orbit coupling. Our own script unfolds their bands onto the host's. The masses missed our check against measured plasma energies: for 10 pairs of host and dopant, HSE06's median error was 32%, and the meta-GGAs' 19 to 34%. In HSE06, Mo in In₂O₃ got no mass, and counts as a miss. P in Ge was within 1%, Sn in In₂O₃ about 10% too light, C in GaAs 45% too heavy, and Nb in SrTiO₃ 65% too light. Two labs' masses for Al in ZnO themselves differ by a factor of 1.8. Between two shapes of cell, for 120 donors and acceptors in r²SCAN, the dopant's effect on the Fermi level differed by a median of 0.006 eV (2% of its depth), and for one in ten by over 0.04 eV (9%). Its effect on the mass differed by under 4% of the mass for nine in ten."], "members": [{"member": "1.56% of the O sites (6.6×10²⁰ cm⁻³)", "note": "It takes the site O 2a, beside 2 Mg and 2 Zn. Another site or form lies close, and the other methods might prefer it. In r²SCAN, TASK and LAK its effect on the Fermi level is uncertain.", "r²SCAN": 0.508, "TASK": 0.569, "LAK": 0.51}, {"member": "3.12% of the O sites (1.3×10²¹ cm⁻³)", "note": "It takes the site O 2a, beside 2 Mg and 2 Zn. Another site or form lies close, and the other methods might prefer it. In HSE06, r²SCAN, TASK and LAK its effect on the Fermi level is uncertain. In TASK it mixes so much with the band that its mass is rough.", "HSE06": 0.593, "r²SCAN": 0.637, "TASK": 0.712, "LAK": 0.639}, {"member": "6.25% of the O sites (2.6×10²¹ cm⁻³)", "note": "It takes the site O 2a, beside 2 Mg and 2 Zn. Another site or form lies close, and the other methods might prefer it. In LAK its effect on the Fermi level is uncertain.", "HSE06": 0.666, "r²SCAN": 0.717, "TASK": 0.707, "LAK": 0.718}], "agreement": {"margin": 0.05, "all methods": {"on_each_member's_sign": {"agree": 3, "disagree": 0}, "on_each_pair's_order": {"agree": 2, "disagree": 0, "too_close_to_tell": 1}}, "TASK against r²SCAN": {"on_each_member's_sign": {"agree": 3, "disagree": 0}, "on_each_pair's_order": {"agree": 2, "disagree": 0, "too_close_to_tell": 1}, "mean_difference": 0.042, "mean_absolute_difference_as_percent_of_the_mean_size": 7.8, "mean_absolute_difference_in_changes_between_members_as_percent_of_their_mean_size": 40.7}, "LAK against r²SCAN": {"on_each_member's_sign": {"agree": 3, "disagree": 0}, "on_each_pair's_order": {"agree": 3, "disagree": 0}, "mean_difference": 0.00167, "mean_absolute_difference_as_percent_of_the_mean_size": 0.3, "mean_absolute_difference_in_changes_between_members_as_percent_of_their_mean_size": 0.5}, "HSE06 against r²SCAN": {"on_each_member's_sign": {"agree": 2, "disagree": 0}, "on_each_pair's_order": {"agree": 1, "disagree": 0}, "mean_difference": -0.0475, "mean_absolute_difference_as_percent_of_the_mean_size": 7.0, "mean_absolute_difference_in_changes_between_members_as_percent_of_their_mean_size": 8.7}}}, {"quantity": "the electrons' optical mass over that of the undoped host's rigid bands with as many, less one, in %", "methods_and_checks": ["Plane-wave PAW calculations in VASP 6.6.1 (our patched build) of ordered supercells with the undoped lattice, on r²SCAN's structures (with rVV10 in a layered host), with no spin–orbit coupling. Our own script unfolds their bands onto the host's. Between two shapes of cell, for 120 donors and acceptors in r²SCAN, the dopant's effect on the Fermi level differed by a median of 0.006 eV (2% of its depth), and for one in ten by over 0.04 eV (9%). Its effect on the mass differed by under 4% of the mass for nine in ten."], "members": [{"member": "1.56% of the O sites (6.6×10²⁰ cm⁻³)", "note": "It takes the site O 2a, beside 2 Mg and 2 Zn. Another site or form lies close, and the other methods might prefer it. In r²SCAN, TASK and LAK its effect on the Fermi level is uncertain.", "r²SCAN": 16.0, "TASK": 24.0, "LAK": 16.0}, {"member": "3.12% of the O sites (1.3×10²¹ cm⁻³)", "note": "It takes the site O 2a, beside 2 Mg and 2 Zn. Another site or form lies close, and the other methods might prefer it. In HSE06, r²SCAN, TASK and LAK its effect on the Fermi level is uncertain. In TASK it mixes so much with the band that its mass is rough.", "HSE06": 22.0, "r²SCAN": 26.0, "TASK": 38.0, "LAK": 27.0}, {"member": "6.25% of the O sites (2.6×10²¹ cm⁻³)", "note": "It takes the site O 2a, beside 2 Mg and 2 Zn. Another site or form lies close, and the other methods might prefer it. In LAK its effect on the Fermi level is uncertain.", "HSE06": 16.0, "r²SCAN": 19.0, "TASK": 18.0, "LAK": 21.0}], "agreement": {"margin": 8.0, "all methods": {"on_each_member's_sign": {"agree": 3, "disagree": 0}, "on_each_pair's_order": {"agree": 1, "disagree": 0, "too_close_to_tell": 2}}, "TASK against r²SCAN": {"on_each_member's_sign": {"agree": 3, "disagree": 0}, "on_each_pair's_order": {"agree": 1, "disagree": 0, "too_close_to_tell": 2}, "mean_difference": 6.33, "mean_absolute_difference_as_percent_of_the_mean_size": 34.4, "mean_absolute_difference_in_changes_between_members_as_percent_of_their_mean_size": null}, "LAK against r²SCAN": {"on_each_member's_sign": {"agree": 3, "disagree": 0}, "on_each_pair's_order": {"agree": 1, "disagree": 0, "too_close_to_tell": 2}, "mean_difference": 1.0, "mean_absolute_difference_as_percent_of_the_mean_size": 4.9, "mean_absolute_difference_in_changes_between_members_as_percent_of_their_mean_size": null}, "HSE06 against r²SCAN": {"on_each_member's_sign": {"agree": 2, "disagree": 0}, "on_each_pair's_order": {"agree": 0, "disagree": 0, "too_close_to_tell": 1}, "mean_difference": -3.5, "mean_absolute_difference_as_percent_of_the_mean_size": 15.6, "mean_absolute_difference_in_changes_between_members_as_percent_of_their_mean_size": null}}}, {"quantity": "the rise of the vertical absorption edge with electrons, at the undoped lattice, in eV", "methods_and_checks": ["Plane-wave PAW calculations in VASP 6.6.1 (our patched build) of ordered supercells with the undoped lattice, on r²SCAN's structures (with rVV10 in a layered host), with no spin–orbit coupling. Our own script unfolds their bands onto the host's. None of these functionals has the carriers' dynamical screening, which narrows a real doped crystal's gap, and only the hybrid has part of their exchange. The rise of the absorption edge, or of the Fermi level over the valence edge, missed our check: for 10 donors in oxides and GaN, HSE06's was always above the measured one, by a median of 0.24 eV, or 82%, and the meta-GGAs' by 0.23 to 0.29 eV. It had the right order in 39 of the 41 pairs of one lab's samples that differ by over 0.05 eV."], "members": [{"member": "1.56% of the O sites (6.6×10²⁰ cm⁻³)", "note": "It takes the site O 2a, beside 2 Mg and 2 Zn. Another site or form lies close, and the other methods might prefer it. In r²SCAN, TASK and LAK its effect on the Fermi level is uncertain.", "r²SCAN": 0.734, "TASK": 0.6}, {"member": "3.12% of the O sites (1.3×10²¹ cm⁻³)", "note": "It takes the site O 2a, beside 2 Mg and 2 Zn. Another site or form lies close, and the other methods might prefer it. In HSE06, r²SCAN, TASK and LAK its effect on the Fermi level is uncertain. In TASK it mixes so much with the band that its mass is rough.", "HSE06": 0.938, "r²SCAN": 1.016, "TASK": 0.813}, {"member": "6.25% of the O sites (2.6×10²¹ cm⁻³)", "note": "It takes the site O 2a, beside 2 Mg and 2 Zn. Another site or form lies close, and the other methods might prefer it. In LAK its effect on the Fermi level is uncertain."}]}, {"quantity": "the lattice's mean linear strain over the dopants' density, in Å³", "methods_and_checks": ["r²SCAN in VASP 6.6.1 (our patched build): the stress of an ordered supercell, relaxed at the undoped lattice, over the host's stiffness. Against measured lattices, for 17 dopants in Si, Ge, diamond, GaAs, GaSb and two oxides, the median error in the strain over the dopants' density was 0.25 Å³, or 9%, with every sign right, which passed our check. In those oxides, Nb's in SrTiO₃ was 1% too large, and Sn's in In₂O₃ 37% too small. It has no layered host."], "members": [{"member": "1.56% of the O sites (6.6×10²⁰ cm⁻³)", "note": "It takes the site O 2a, beside 2 Mg and 2 Zn. Another site or form lies close, and the other methods might prefer it. In r²SCAN, TASK and LAK its effect on the Fermi level is uncertain.", "r²SCAN": 1.97}, {"member": "3.12% of the O sites (1.3×10²¹ cm⁻³)", "note": "It takes the site O 2a, beside 2 Mg and 2 Zn. Another site or form lies close, and the other methods might prefer it. In HSE06, r²SCAN, TASK and LAK its effect on the Fermi level is uncertain. In TASK it mixes so much with the band that its mass is rough.", "r²SCAN": 1.78}, {"member": "6.25% of the O sites (2.6×10²¹ cm⁻³)", "note": "It takes the site O 2a, beside 2 Mg and 2 Zn. Another site or form lies close, and the other methods might prefer it. In LAK its effect on the Fermi level is uncertain.", "r²SCAN": 1.53}]}]}